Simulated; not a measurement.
{"formula": "La3AmO7", "space_group": "Cmcm", "property": "electric field gradients and quadrupole couplings", "method": {"name": "r²SCAN", "program": "dft", "known_error": "In our tests on 74 crystals, none a known magnet or with a U, 83 quadrupole couplings lay typically 10% from the measured ones, but small ones can be far off, and in four salts with nearly degenerate d orbitals Fe's Mössbauer splittings were mostly 1.6 to 3 times too large."}, "notes": ["The gradients are for atoms at rest. Vzz is the tensor's principal value of largest size. A coupling is the size of eQVzz/h, for the isotope's tabulated quadrupole moment Q (Stone, IAEA, INDC(NDS)-0833, 2021). A site's number counts its element's sites in the structure's order.", "Spin–orbit coupling is left out, which can move the gradients at and beside Am. In our tests it moved some heavy elements' by next to nothing, and Bi's in Bi₂Se₃ by over half.", "The gradients are those of the magnetic state, whose order, uneven filling of the orbitals or slight distortion can give a site a gradient or an asymmetry that the structure's symmetry forbids. Where it makes a site's atoms differ, the largest is given. An NQR line leaves out the hyperfine field of that order, which would split it.", "The remaining notes are on the crystal's structure and ground state.", "Nearly all the compounds of Am from which the hull is built are copies of like elements' compounds, so a missing competing phase is likelier than usual.", "A partly filled 5f shell has several states in r²SCAN, and a calculation can end in one that is up to 0.1 eV per atom above the lowest, with another gap and another ranking of the magnetic orders. In our tests against measurement, r²SCAN bound trivalent americium too weakly, by about 0.8 eV for each Am atom, and tetravalent by 0.4. So it can make americium divalent where it really isn't.", "r²SCAN puts the filled 5f levels of americium too high and the empty ones too low, so the real gap may be much wider than r²SCAN's, as it was by 1.5 to 2 eV in our tests of three dioxides.", "With spin–orbit coupling a gap in r²SCAN is usually too narrow, so it needn't be nearer the real one than the gap without.", "r²SCAN can choose the wrong magnetic order, or give one to a crystal that really has none."], "caution": "Some of these results are doubtful; see the notes after them.", "structure": {"cell": {"a": 7.851, "b": 11.228, "c": 8.015}, "sites": [["La", "4a", 0, 0, 0], ["La", "8g", 0.2344, 0.265, 0.25], ["Am", "4b", 0, 0.5, 0], ["O", "4c", 0, 0.1343, 0.25], ["O", "4c", 0, 0.4224, 0.25], ["O", "4c", 0, 0.871, 0.25], ["O", "16h", 0.2014, 0.3774, 0.5267]], "relaxed_in": "r²SCAN", "starting_structure": "a guess, made by putting other elements into another crystal's structure, with its cell estimated from like compounds, by learned potentials and a fit to DFT's volumes"}, "values": {"sites": {"La1": {"Vzz_1e21_V_per_m2": -15.8, "asymmetry": 0.77, "Vzz_axis": "along c", "isotope": "139La", "quadrupole_coupling_size_MHz": 78.7, "highest_NQR_line_MHz": 15.8}, "La2": {"Vzz_1e21_V_per_m2": -13.2, "asymmetry": 0.76, "Vzz_axis": "towards a neighbouring O", "isotope": "139La", "quadrupole_coupling_size_MHz": 66.0, "highest_NQR_line_MHz": 13.3}, "Am": {"Vzz_1e21_V_per_m2": null}, "O1": {"Vzz_1e21_V_per_m2": 2.17, "asymmetry": 0.94, "isotope": "17O", "quadrupole_coupling_size_MHz": 1.34, "highest_NQR_line_MHz": 0.359}, "O2": {"Vzz_1e21_V_per_m2": -2.98, "asymmetry": 0.35, "isotope": "17O", "quadrupole_coupling_size_MHz": 1.85, "highest_NQR_line_MHz": 0.541}, "O3": {"Vzz_1e21_V_per_m2": -1.11, "asymmetry": 0.54, "isotope": "17O", "quadrupole_coupling_size_MHz": 0.685, "highest_NQR_line_MHz": 0.196}, "O4": {"Vzz_1e21_V_per_m2": 3.65, "asymmetry": 0.06, "isotope": "17O", "quadrupole_coupling_size_MHz": 2.26, "highest_NQR_line_MHz": 0.677}}}, "ground_state": {"method": "r²SCAN", "program": "dft", "energy_above_hull_meV_per_atom": 0, "magnetic_order": "ferromagnetic"}, "notes_on_the_results": {"notes": ["In 10²¹ V/m², Vzz comes out as +59.0 (asymmetry 0.18) at Am. That isn't given as a value, since the f shell may be partly filled, and this calculation can't be relied on for which of its orbitals are filled.", "Where the asymmetry is near 1, Vzz's sign and axis say little.", "The remaining notes are on the crystal's structure and ground state.", "The ground state's moments on americium are the spins alone, without the orbital moments that spin–orbit coupling brings. The real moments on americium, and their order, may be quite different, or they may vanish."]}, "run_times": {"this_property": ["r²SCAN single point with electric field gradients (22 atoms, 180 k-points, spin-polarised): 56 s on 16 vCPUs (Intel Xeon)."]}}